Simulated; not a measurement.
{"formula": "Bi4Ta2O11", "space_group": "P-1", "property": "vacancy", "of": {"defect": "Ta vacancy", "site": ["Ta", "2i", 0.4105, 0.2024, 0.6906], "ends_as": "Bi on Ta's site beside a vacancy of Bi", "charge": 0}, "method": {"name": "r²SCAN supercell, relaxed in a fixed cell", "program": "dft", "known_error": "In 25 pure metals the vacancy's energy was 0.3 eV from the measured one on average and up to 1.1 eV off, and five vacancies other than O's in compounds with a gap were 0.2 to 1.1 eV too low; no alloy or metallic compound was checked, and of magnetic compounds only two oxides, whose O vacancies were 0.3 and 0.9 eV too high."}, "notes": ["It is in a supercell of 68 atoms that repeats every 10.1 Å.", "In the compound the chemical potential of Ta is at most its element's, and wherever it is lower, the vacancy costs less by as much.", "Only the neutral defect was calculated, though in a crystal with a gap a charged one may cost less.", "An element's sites are numbered in the order in which the structure lists them.", "The values leave out spin–orbit coupling.", "The remaining notes are on the crystal's structure and ground state.", "With spin–orbit coupling a gap in r²SCAN is usually too narrow, so it needn't be nearer the real one than the gap without."], "caution": "Some of these results are doubtful; see the notes after them.", "structure": {"cell": {"a": 6.613, "b": 7.668, "c": 9.942, "alpha": 79.01, "beta": 89.57, "gamma": 89.87}, "sites": [["Bi", "2i", 0.0679, 0.0488, 0.3169], ["Bi", "2i", 0.1096, 0.5459, 0.3317], ["Bi", "2i", 0.2491, 0.8732, 0.023], ["Bi", "2i", 0.2644, 0.3749, 0.0196], ["Ta", "2i", 0.4105, 0.2024, 0.6906], ["Ta", "2i", 0.4155, 0.703, 0.6865], ["O", "2i", 0.0408, 0.0875, 0.1049], ["O", "2i", 0.0947, 0.6131, 0.118], ["O", "2i", 0.1316, 0.2576, 0.651], ["O", "2i", 0.1315, 0.6565, 0.673], ["O", "2i", 0.2832, 0.2691, 0.2623], ["O", "2i", 0.2862, 0.8542, 0.2629], ["O", "2i", 0.3428, 0.9464, 0.713], ["O", "2i", 0.3884, 0.1754, 0.8947], ["O", "2i", 0.4123, 0.6335, 0.9014], ["O", "2i", 0.4821, 0.4537, 0.685], ["O", "2i", 0.4941, 0.7823, 0.4998]], "relaxed_in": "r²SCAN", "starting_structure": "a calculated one from the Materials Project"}, "values": {"formation_energy_with_its_atom_put_in_its_element_eV": 13.64, "the_same_with_no_atom_moved_eV": 20.18, "element_as": "bcc Ta (space group Im-3m)", "change_of_net_moment_muB": 1.0}, "ground_state": {"method": "r²SCAN", "program": "dft", "energy_above_hull_meV_per_atom": 0, "magnetic_order": "none"}, "notes_on_the_results": {"notes": ["Of the sites that DFT relaxed, the cheapest is Ta1.", "Relaxing moves the nearest atoms: 6 O by up to 0.23 Å outwards. One Bi atom moves into the empty site and leaves its own, so the defect is an antisite beside a vacancy of Bi. The distances that shorten by 0.4 Å or more, to under 3.6 Å, are 1 Bi–O from 3.89 to 2.07 Å, 1 Bi–O from 4.94 to 2.09 Å, 1 Bi–O from 5.22 to 2.10 Å, 1 Bi–O from 4.19 to 2.10 Å, 2 Bi–O from 2.70 to 2.13 Å, 1 Bi–O from 3.75 to 3.34 Å and 6 more, which may include new bonds.", "The crystal's gap in r²SCAN is 3.29 eV, and the vacancy leaves 1.0 empty states in it, about 0.5 eV above the valence band, and 2.0 empty states in it, about 1.7 eV above the valence band, and 2.0 empty states in it, about 2.0 eV above the valence band.", "Many real oxides, nitrides and halides trap a hole on one or two anions beside a cation's vacancy, and a functional without exact exchange tends to spread it. So such a vacancy's empty levels may lie much deeper in the gap, and nothing here shows that it is a shallow acceptor.", "One O lies 6.0 Å away, about as far as the supercell reaches, yet its bond to one Bi, which is 4.5 Å from the defect, goes from 2.22 to 2.42 Å. So the distortion may be that of the defect and its copies together, and a lone one's may differ. Those distances are from the nearer of the moved atom's old and new sites. A learned potential (PET-OMat) gave DFT its first guesses. It also pushed the atoms around this vacancy to look for other minima, and the lowest that it reached in that way led DFT to a higher form. 12 further starting structures for DFT had a new bond or two between the vacancy's anions. Those gave no clearly lower form. The potential also relaxed nearby atoms of other elements into the empty site. Only its lowest result was a further starting structure for DFT, with one Bi moved in from 3.6 Å away. That led to the lowest form. No run began with a new bond between the anions around the site that the Bi left, which might lower the form with the moved Bi. A form with the site still empty could persist behind a barrier, which wasn't calculated. Such a starting structure might lower another site too. Such a search can miss a still lower form. Also relaxed: Ta2 from a pushed guess, 0.89 eV higher (its largest move is O's 2.10 Å and its shortest new contact is O–O at 1.32 Å); Ta2 from a starting structure with bonded anions, 0.94 eV higher (its largest move is Bi's 1.29 Å and its shortest new contact is O–O at 1.21 Å); Ta1 from a pushed guess, 1.10 eV higher (its largest move is O's 1.87 Å and its shortest new contact is O–O at 1.27 Å); Ta1 from a starting structure with bonded anions, 1.25 eV higher; Ta2 from a starting structure with bonded anions, 1.43 eV higher; Ta1 from a starting structure with bonded anions, 1.55 eV higher; Ta2 from a starting structure with bonded anions, 1.67 eV higher; Ta1 from a starting structure with bonded anions, 1.80 eV higher; Ta1 from the undistorted crystal, 2.10 eV higher; Ta1 from a starting structure with bonded anions, 2.17 eV higher; Ta2 from a starting structure with bonded anions, 2.26 eV higher; Ta2 from the undistorted crystal, 2.37 eV higher; and 2 more. Part of that comparison is only on the relaxation's coarser k-points.", "The remaining notes are on the crystal's structure and ground state.", "The ground state's band edges weren't searched for again with spin–orbit coupling, so its gap with that may be too wide.", "Without spin–orbit coupling, a wide gap in r²SCAN of an oxide of Bi is typically within about 10% of the measured edge of absorption."]}, "run_times": {"this_property": ["The learned potential PET-OMat, relaxations of a supercell with a vacancy (67 atoms, 2 defect positions): 4.2 min on 16 vCPUs (AMD EPYC).", "r²SCAN relaxation in a fixed cell, 33 runs (67 atoms, 8 k-points): from 75 s (spin-polarised, 10 steps) to 3.8 min (spin-polarised, 21 steps) on 16 vCPUs, summing to 68 min.", "r²SCAN relaxation in a fixed cell, 2 runs (8 k-points): 5.3 min (67 atoms, 11 steps) and 7.0 min (68 atoms, 8 steps) on 4 vCPUs (Intel Xeon).", "r²SCAN single point, 35 runs: from 14 s (34 atoms, 36 k-points) to 61 s (67 atoms, 8 k-points, spin-polarised) on 16 vCPUs (AMD EPYC), summing to 26 min.", "r²SCAN single point, 7 runs: from 22 s (34 atoms, 16 k-points) to 8.5 min (67 atoms, 8 k-points, spin-polarised) on 4 vCPUs, summing to 30 min.", "Together these used 29 vCPU-hours.", "Its runs, timed or not, include those on the perfect crystal, but not any shared ones behind its element's energy.", "Besides those, the learned potential PET-OMat, relaxations with an atom of another element moved into the empty site: 13 min on 16 vCPUs (AMD EPYC), for 64 vacancies at once."]}}